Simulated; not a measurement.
{"formula": "Ba3NdRu2O9", "space_group": "P6_3/m", "property": "band gap and magnetic moments under pressure", "method": {"name": "r²SCAN, from cells of slightly less and more volume with the shape and atoms relaxed, at 0 K", "program": "our DFT code", "known_error": "In our tests of r²SCAN on nine mostly stiff crystals without moments, the gap's dE/d ln V was on average 1.0 eV from the measured one and its dE/dP 7 meV per GPa, though a soft crystal's error per GPa can be many times that, and those tests say nothing of a magnet's slopes; none of those tests used our PAW files with 4f in the core."}, "notes": ["With 4f held in the core, the band edges are those of the other electrons, and the real crystal may have a 4f level between them.", "The remaining notes are on the crystal's structure and ground state.", "Nd is calculated as trivalent, with its 4f electrons held in the core, so their moment and levels are left out. Its PAW file is pslibrary's, regenerated with an added f projector that was set by agreement with VASP.", "r²SCAN can choose the wrong magnetic order, or give one to a crystal that really has none."], "caution": "Some of these results are doubtful; see the notes after them.", "values": {"gap_slope_with_pressure_meV_per_GPa": null, "gap_slope_with_log_volume_eV": null, "least_direct_gap_slope_with_log_volume_eV": 2.39, "log_moment_slope_with_log_volume": 0.14, "hydrostatic_bulk_modulus_GPa": 123}, "structure": {"cell": {"a": 5.962, "c": 14.855}, "sites": [["Ba", "2a", 0, 0, 0.25], ["Ba", "4f", "1/3", "2/3", 0.1068], ["Nd", "2b", 0, 0, 0], ["Ru", "4f", "1/3", "2/3", 0.664], ["O", "6h", 0.4928, 0.0224, 0.25], ["O", "12i", 0.1574, 0.3558, 0.5936]], "relaxed_in": "r²SCAN", "starting_structure": "a measured one from the Crystallography Open Database"}, "ground_state": {"method": "r²SCAN", "program": "our DFT code", "energy_above_hull_meV_per_atom": 0, "band_gap_eV": 0.61, "magnetic_order_without_4f_moments": "antiferromagnetic"}, "notes_on_the_results": {"notes": ["With 2% less and more volume (steps of 0.02 in ln V), and the shape and atoms relaxed, in the same magnetic order, the pressure changes by +2.57 and −2.34 GPa, which is a bulk modulus of 123 GPa. Each 1% of volume changes a by 0.32% and c by 0.37%.", "The r²SCAN gap changes by −48 meV when squeezed and by −48 meV when stretched. Those make no single slope, as the top of the valence bands moves to another k-point when squeezed. The squeezed side alone gives a dE/d ln V of 2.42 eV and the stretched side −2.42, and neither counts as a result.", "The least direct gap changes by −49 meV when squeezed and by +47 meV when stretched, so its dE/d ln V is 2.39 eV and its dE/dP is −19.4 meV per GPa.", "The integral of the spin density's size, which is 0.33 μB per atom, changes by −0.29% when squeezed and by +0.28% when stretched, so d ln m/d ln V is 0.14.", "The remaining notes are on the crystal's structure and ground state.", "The crystal's relaxation began in space group C2/c with 30 atoms in the primitive cell, and ended within 0.03 Å of the higher symmetry of space group P6_3/m.", "Without a U, the gap in r²SCAN of a compound with moments on an open d shell can be several times too narrow.", "The ground state leaves out spin–orbit coupling, which is strong on Ru, and can change or remove the moments, and with them the order and any gap."]}, "run_times": {"this_property": ["Our DFT code, r²SCAN relaxation in a fixed cell, 9 runs (60 atoms, 40 k-points, spin-polarised): from 2.0 min (1 step) to 13 min (6 steps) on 16 vCPUs (Intel Xeon), summing to 46 min.", "Our DFT code, r²SCAN single point with band energies, 3 runs (60 atoms, 40 k-points, spin-polarised): from 1.8 min (bands at 33 k-points) to 2.9 min (bands at 32 k-points) on 16 vCPUs (Intel Xeon), summing to 7.0 min.", "Together these used 14 vCPU-hours."]}}